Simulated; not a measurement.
{"formula": "TiRh6Ga", "space_group": "P4/mmm", "property": "relaxed structure and formation energy", "method": {"name": "r²SCAN", "program": "dft", "known_error": "On alloys and other crystals with few anions or none in our tests, it missed measured formation enthalpies by 0.05 eV per atom and volumes by 1.5% on average. Its competing phases and elements may have used any of our builds. Put on one zero, their energies agreed within 0.13 meV per atom in nine of ten, but about one magnetic run in fifty ended in another state."}, "notes": ["A learned potential took the relaxation's first steps, and DFT finished it. No distortion of lower symmetry was looked for, except any that an order of spins or orbitals brings, so the crystal may be unstable against one.", "The hull is built from a list of measured and predicted phases of these elements, in the same method. Most of those were relaxed by a learned potential and then loosely by DFT, which in a few left the potential's cell as it was.", "In our tests the cohesive energies of 22 transition metals missed by 0.4 eV per atom on average, and a compound carries its elements' errors in proportion.", "The states at the Fermi level are averaged over about 0.1 eV.", "A label such as Rh1 counts that element's sites, in the structure's order.", "The formation energy is relative to ω-Ti (lower in r²SCAN than its usual form), fcc Rh and α-Ga.", "Our list of phases has no other structure of this formula, so none was compared."], "values": {"formation_energy_eV_per_atom": -0.506, "energy_above_hull_meV_per_atom": 21, "cohesive_energy_eV_per_atom": 5.53, "band_gap_eV": 0.0, "states_at_fermi_level_per_eV_per_atom": 0.76, "unenhanced_sommerfeld_coefficient_mJ_per_K2_per_mol_of_atoms": 1.8, "density_g_per_cm3": 11.01, "volume_Å3_per_atom": 13.86, "magnetic_order": "none", "dimensions_of_bonding": 3, "is_polar": false, "nearest_neighbours_Å": {"Rh–Rh": 2.68, "Rh–Ga": 2.69, "Ti–Rh": 2.7}, "neighbours": {"Ti": "12 Rh at 2.70 Å [cuboctahedron]", "Rh1": "8 Rh at 2.70 Å, 2 Ti at 2.70 Å and 2 Ga at 2.70 Å [cuboctahedron]", "Rh2": "8 Rh (2 at 2.68, 4 at 2.70 and 2 at 2.71 Å), 2 Ga at 2.69 Å and 2 Ti at 2.70 Å [cuboctahedron]", "Ga": "12 Rh (8 at 2.69 and 4 at 2.70 Å) [cuboctahedron]"}, "shortest_distances_of_other_pairs_Å": {"Ti–Ti": 3.81, "Ga–Ga": 3.81, "Ti–Ga": 3.82}, "lowest_mixture_of_other_formulas": [{"formula": "TiRh7", "space_group": "Fm-3m", "share_of_atoms": 0.5, "formation_energy_eV_per_atom": -0.354, "structure_is_from": "Alexandria"}, {"formula": "RhGa", "space_group": "Pm-3m", "share_of_atoms": 0.25, "formation_energy_eV_per_atom": -0.727, "structure_is_from": "the Materials Project"}, {"formula": "TiRh3", "space_group": "Pm-3m", "share_of_atoms": 0.25, "formation_energy_eV_per_atom": -0.671, "structure_is_from": "the Materials Project"}], "energy_above_that_mixture_meV_per_atom": 21}, "structure": {"cell": {"a": 5.396, "c": 3.808}, "sites": [["Ti", "1a", 0, 0, 0], ["Rh", "2f", 0, 0.5, 0], ["Rh", "4k", 0.2512, 0.2512, 0.5], ["Ga", "1c", 0.5, 0.5, 0]], "relaxed_in": "r²SCAN", "before_relaxation": {"source": "a calculated one from the Alexandria database", "space_group": "P4/mmm", "cell": {"a": 5.455, "c": 3.836}, "sites": [["Ti", "1a", 0, 0, 0], ["Rh", "2f", 0, 0.5, 0], ["Rh", "4k", 0.2511, 0.2511, 0.5], ["Ga", "1c", 0.5, 0.5, 0]]}}, "notes_on_the_results": {"notes": ["No lower state came from starting with parallel or opposed spins."]}, "run_times": {"relaxation_and_ground_state": ["The learned potential PET-MAD, first guess at the structure, which DFT may not use (8 atoms): 11 s on 4 vCPUs (AMD EPYC).", "r²SCAN single point, 11 runs: from 8 s (8 atoms, 300 k-points, light settings) to 40 s (16 atoms, 150 k-points, spin-polarised, light settings) on 4 vCPUs (AMD EPYC), summing to 3.1 min.", "r²SCAN relaxation (8 atoms, 350 k-points, 5 steps): 14 s on 4 vCPUs (AMD EPYC).", "r²SCAN relaxation (8 atoms, 784 k-points, 4 steps): 8 s on 16 vCPUs (AMD EPYC).", "r²SCAN single point with band energies (8 atoms, 384 k-points, bands at 198 k-points): 18 s on 4 vCPUs (AMD EPYC).", "Together these used 18 vCPU-minutes."]}}